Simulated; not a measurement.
{"formula": "SrMgCr2O8", "space_group": "P-3m1", "property": "Seebeck coefficient against doping and temperature", "of": {"carriers": "holes"}, "method": {"name": "Boltzmann equation at a constant relaxation time, on r²SCAN's bands with spin–orbit coupling", "program": "The DFT code and BoltzTraP2 26.3.1", "known_error": "In our only tests with gaps over 1 eV in r²SCAN, on three oxides and TiCoSb, whose gaps reach 2.2 eV, it fell short of all 14 measured coefficients, typically by a third."}, "notes": ["BoltzTraP2 interpolated the bands from 111 k-points that symmetry leaves distinct, and misses further points near the edges by about 1 meV.", "Each mass is that of one parabolic band with as many holes and the same conductivity or Seebeck coefficient.", "While one sign of carrier conducts, the coefficient depends on how the relaxation time changes with energy, and not on its length. The second set of values has scattering in proportion to the density of states, which in doped crystals missed measurements by more, nearly always falling short, and sometimes had the wrong sign.", "Doping only moves the Fermi level in the static crystal's bands, which is crude at 10²¹ per cm³. Phonon drag and polarons are left out, and whether the crystal can be so doped or so heated isn't calculated.", "The remaining notes are on the crystal's structure and ground state.", "In a chromate or an alkali metal's vanadate, the gap in r²SCAN can be too wide, as four were by 15 to 23% in our tests."], "caution": "Some of these results are doubtful; see the notes after them.", "values": {"net_doping_per_cm3": [1e+18, 1e+19, 1e+20, 1e+21], "seebeck_coefficient_microvolt_per_K": {"300 K": [639, 441, 243, 69], "600 K": [711, 513, 315, 133], "900 K": [763, 565, 368, 181]}, "seebeck_coefficient_with_scattering_by_density_of_states_microvolt_per_K": {"300 K": [624, 426, 230, 42], "600 K": [678, 479, 280, 82], "900 K": [712, 514, 315, 118]}, "seebeck_coefficient_by_axis_microvolt_per_K": {"a": {"300 K": [639, 441, 243, 68], "600 K": [710, 512, 314, 131], "900 K": [760, 562, 365, 177]}, "c": {"300 K": [596, 400, 211, 195], "600 K": [926, 731, 542, 372], "900 K": [993, 796, 597, 385]}}, "conductivity_over_relaxation_time_1e18_per_ohm_m_s": {"300 K": [0.012, 0.12, 1.2, 11], "600 K": [0.011, 0.11, 1.1, 9.7], "900 K": [0.0093, 0.093, 0.92, 8.4]}, "conductivity_over_relaxation_time_by_axis_1e18_per_ohm_m_s": {"a": {"300 K": [0.018, 0.18, 1.8, 16], "600 K": [0.016, 0.16, 1.6, 14], "900 K": [0.014, 0.14, 1.4, 12]}, "c": {"300 K": [8.1e-05, 0.0008, 0.0071, 0.058], "600 K": [0.00013, 0.0013, 0.013, 0.22], "900 K": [0.00034, 0.0034, 0.035, 0.46]}}, "fermi_level_below_the_valence_band_top_eV": {"300 K": [-0.14, -0.08, -0.01, 0.11], "600 K": [-0.32, -0.2, -0.08, 0.08], "900 K": [-0.52, -0.35, -0.16, 0.04]}, "conductivity_mass_in_electron_masses": {"300 K": [2.3, 2.3, 2.3, 2.6], "600 K": [2.6, 2.6, 2.6, 2.9], "900 K": [3.0, 3.0, 3.1, 3.4]}, "seebeck_mass_in_electron_masses": {"300 K": [3.1, 3.1, 3.0, 2.4], "600 K": [2.7, 2.7, 2.7, 2.6], "900 K": [2.7, 2.7, 2.7, 2.7]}, "highest_power_factor_over_relaxation_time_1e10_W_per_m_K2_s": {"300 K": 8.2, "600 K": 18, "900 K": 27}, "doping_at_that_power_factor_per_cm3": {"300 K": 2e+20, "600 K": 7e+20, "900 K": 1e+21}, "seebeck_coefficient_at_that_power_factor_microvolt_per_K": {"300 K": 169, "600 K": 157, "900 K": 181}, "gap_of_these_bands_eV": 2.82}, "structure": {"cell": {"a": 5.418, "c": 6.842}, "sites": [["Sr", "1a", 0, 0, 0], ["Mg", "1b", 0, 0, 0.5], ["Cr", "2d", "1/3", "2/3", 0.2312], ["O", "2d", "1/3", "2/3", 0.9947], ["O", "6i", 0.1671, 0.8329, 0.3063]], "relaxed_in": "r²SCAN", "starting_structure": "a calculated one from the Alexandria database"}, "ground_state": {"method": "r²SCAN", "program": "dft", "energy_above_hull_meV_per_atom": 22, "magnetic_order": "none"}, "notes_on_the_results": {"notes": ["The bands have a gap of 2.82 eV, against a gap of 2.82 eV without spin–orbit coupling.", "Within 0.3 eV of their top, the valence bands have maxima at Γ (one valley) and at A (one valley, 0.17 eV lower). Valleys with a barrier of under 15 meV between them count as one.", "The values without an axis are for grains of all orientations side by side. It can conduct under 5% as well along c as it does at best, so the coefficient there is of little use.", "The highest power factor is sought among the dopings of 10¹⁷ to 10²¹ per cm³ that give the coefficient the carriers' own sign, and leave the Fermi level within 0.5 eV of the gap. At 900 K it is still rising at one of those limits."]}, "run_times": {"this_property": ["r²SCAN+SOC single point with band energies, 2 runs (12 atoms, 72 k-points): 13 s (bands at 38 k-points) and 15 s (bands at 113 k-points) on 16 vCPUs (Intel Xeon).", "BoltzTraP2, band interpolation and Boltzmann transport (12 atoms, 10 bands, 111 irreducible k-points): 5 s on 4 vCPUs (Intel Xeon).", "BoltzTraP2, band interpolation and search for valleys (12 atoms, 10 bands, 111 irreducible k-points): 2 s on 4 vCPUs (Intel Xeon).", "Together these used 7.9 vCPU-minutes."]}}